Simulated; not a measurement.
{"material": "amorphous SiO₂/largely crystalline HfO₂ with an oxide layer of 75% V and 25% La", "family": "dipole layers between amorphous silica and largely crystalline hafnia", "design": {"dopant": "La", "codopant": "V", "share": 75}, "added_cations_1e14_per_cm2": {"La": 1.81, "V": 5.44}, "method": "Learned potentials made this structure. NEP89 quenched the two films, and PET-MAD relaxed them, and then, with every mass set to 25 u, melted the middle of the stack at 5000 K, held it at 3200 K for 4.5 ps, cooled it to 1400 K in 9 ps and then to 100 K, and relaxed it. r²SCAN at 500 eV (PAW, Γ point, dipole correction) then relaxed it for up to 12 steps, towards 0.12 eV/Å. Atoms tagged 0 stayed where the potentials put them, and those tagged 2 moved as one body. The undoped stacks' and crystalline oxides' values were calculated beforehand in the DFT code, with the same PAW files. A threshold shift is the vacuum step of a blank, which is the same stack with a layer of HfO₂, less this stack's.", "check_against_measurements": "This method missed its check: for six elements, differences between mean shifts were 0.32 V off, where 0.25 was allowed and predicting no change gives 0.44. That supports a large change's direction, and not its size. The other quantities are unchecked. No measured shift was compared for V.", "limits": "There is no silicon channel, gate metal or fixed charge, and the layer was put at the interface by hand. The potentials have no explicit long-range electrostatics. PET-MAD's energies favour large dipoles more than r²SCAN's do, so it probably exaggerates differences between layers. The slab's free faces can set its gap. The melt's height is fixed by an assumed volume for each oxide, which the added thickness mostly repeats.", "note": "This is one small glass. Its step scatters from glass to glass by 0.6 to 1.2 V, depending on the layer, so only the mean of many is a prediction. A state's shares are as the DFT code divides it among the atoms, and another division would give other shares.", "zero_of_the_shifts": "The blank only adds HfO₂ to HfO₂, which should shift nothing, yet its vacuum step lies 0.26 ± 0.05 V from that of the stack with no layer, for an unknown cause. So the zero of these shifts is unsure by about that much, and those from the blank were mostly more negative than the measured ones.", "threshold_shift_of_all_cells_V": {"mean": -0.343, "standard_error": 0.073, "cells": 127, "mean_from_the_stack_with_no_layer": -0.077}, "r2SCAN": {"vacuum_step_hafnia_less_silica_eV": -1.011, "slab_gap_eV": 2.675, "highest_filled_state_shares": {"Si": 0.01, "O": 0.93, "Hf": 0.05, "V": 0.01, "La": 0.0}, "lowest_empty_state_shares": {"Si": 0.0, "O": 0.26, "Hf": 0.05, "V": 0.7, "La": 0.0}, "threshold_shift_V": -0.594, "largest_force_left_eV_per_angstrom": 0.114, "dopants": {"La": {"effective_coordination_number": 5.1, "oxygen_bond_angstrom": 2.421, "share_of_its_oxygens_on_Si": 0.55, "share_of_its_oxygens_on_Hf": 0.09}, "V": {"effective_coordination_number": 3.92, "oxygen_bond_angstrom": 1.712, "share_of_its_oxygens_on_Si": 0.13, "share_of_its_oxygens_on_Hf": 0.52}}, "Si_O_Si_bridges": 42, "oxygens_on_one_Si": 13, "O_O_bonds": 0}, "structure_from_the_learned_potentials": {"cell_angstrom": [10.5, 10.5, 30.0], "elements": "Si Si O O Si O O Si O Si Si Si O O O O Si Si O O O O Si O O O O O Si O Si O O O O O Si O Si O Si O O O O O O O O O Si O Si Si Si Si O Si O O O O O Si Si O O O O O O Si O Hf O Hf O O O O O O O O O Hf O Hf Hf O O O O O O Hf Hf O Hf Hf O O O O O O Hf Hf O Hf Hf Hf O O Hf O Hf O O Hf O Hf O O Hf Hf O Hf O O O O O O Hf O O O O Hf O Hf O O O O O V V O O V O O O O O O La V O O V V O O La O O O", "tags": "01100001000110100010110101011010010101101011100000010111000111101101010122212111112121121221121211112112222111212221222222221211222111221122111111111111111111111111111111", "positions_angstrom": [[4.136, 7.156, 6.386], [7.454, 10.146, 12.426], [7.62, 2.652, 11.11], [8.192, 3.64, 8.704], [0.783, 10.255, 6.038], [3.46, 0.611, 9.07], [5.888, 6.121, 8.605], [2.554, 7.501, 10.588], [10.328, 5.417, 7.983], [1.398, 2.364, 6.532], [1.23, 7.497, 5.957], [5.943, 7.304, 19.35], [8.363, 9.662, 11.132], [1.045, 3.868, 6.108], [5.145, 2.47, 10.207], [9.166, 0.664, 8.903], [3.33, 0.616, 7.463], [4.938, 7.411, 9.002], [2.4, 7.536, 12.23], [4.761, 0.127, 6.924], [5.459, 3.171, 12.649], [7.31, 2.499, 14.428], [5.347, 4.935, 7.583], [3.025, 0.378, 11.774], [4.253, 4.158, 8.492], [6.544, 9.058, 13.159], [7.31, 9.97, 7.139], [1.456, 6.518, 9.888], [9.157, 8.25, 10.972], [4.71, 5.647, 6.267], [8.662, 3.494, 10.232], [0.608, 2.029, 7.913], [0.932, 1.259, 5.403], [0.981, 0.616, 10.216], [3.703, 7.352, 7.945], [2.452, 2.889, 10.215], [5.804, 9.42, 7.207], [3.959, 4.681, 11.126], [7.907, 5.699, 11.89], [8.168, 1.87, 6.758], [10.498, 1.484, 9.289], [9.794, 10.191, 6.634], [6.232, 0.689, 11.951], [8.66, 4.373, 16.202], [2.3, 8.978, 10.012], [0.265, 6.257, 5.514], [1.03, 7.616, 7.587], [5.348, 8.243, 6.139], [2.071, 10.156, 7.056], [5.714, 8.797, 8.711], [7.937, 3.423, 7.131], [10.088, 2.689, 10.31], [8.584, 0.428, 7.381], [2.531, 0.049, 10.281], [3.889, 3.518, 9.951], [0.922, 7.486, 12.996], [6.418, 3.913, 6.954], [10.377, 4.962, 6.421], [2.784, 7.264, 5.529], [4.191, 7.317, 10.438], [10.446, 8.271, 11.958], [8.967, 4.908, 10.921], [1.753, 5.43, 19.267], [0.256, 6.779, 8.752], [5.138, 4.717, 12.224], [8.048, 7.23, 11.493], [2.973, 2.084, 6.833], [9.637, 7.724, 9.481], [0.846, 8.879, 5.187], [0.443, 5.999, 13.307], [8.918, 4.305, 6.176], [6.104, 2.23, 11.481], [3.564, 0.325, 24.749], [10.184, 7.323, 23.285], [6.05, 2.074, 22.985], [3.426, 5.667, 20.694], [6.047, 5.573, 22.992], [4.669, 7.253, 21.279], [4.998, 8.61, 19.246], [4.77, 3.936, 21.187], [1.543, 2.235, 19.479], [8.56, 0.383, 13.395], [0.798, 9.072, 22.993], [6.835, 7.406, 17.994], [0.796, 5.574, 22.999], [9.726, 4.926, 14.528], [5.114, 5.798, 19.308], [2.271, 2.074, 24.377], [3.742, 9.109, 20.679], [8.812, 3.822, 24.754], [8.773, 2.079, 22.79], [7.388, 10.49, 20.587], [10.131, 4.092, 20.953], [3.526, 2.08, 22.793], [9.899, 0.306, 21.17], [10.183, 3.823, 23.282], [0.694, 0.381, 18.985], [1.511, 0.32, 17.17], [8.539, 5.557, 20.55], [3.344, 2.006, 20.595], [6.048, 9.072, 22.99], [9.527, 1.53, 18.993], [9.904, 7.216, 21.12], [3.524, 9.071, 22.797], [3.562, 3.823, 24.752], [8.77, 5.572, 22.797], [2.27, 5.572, 24.382], [8.722, 9.066, 20.732], [9.822, 9.354, 16.276], [8.065, 6.15, 17.153], [2.269, 9.072, 24.381], [8.296, 1.712, 20.627], [8.812, 0.326, 24.744], [8.811, 7.323, 24.755], [7.518, 9.072, 24.378], [7.581, 4.753, 18.574], [10.186, 0.324, 23.277], [6.371, 3.822, 24.803], [3.521, 5.572, 22.795], [7.52, 2.074, 24.374], [3.561, 7.322, 24.75], [4.936, 0.324, 23.279], [6.373, 0.325, 24.803], [1.121, 3.822, 24.809], [0.667, 7.291, 19.259], [7.518, 5.572, 24.38], [2.317, 3.868, 21.019], [8.7, 2.91, 17.654], [1.123, 0.324, 24.803], [1.121, 7.325, 24.813], [6.37, 7.324, 24.806], [8.157, 5.406, 13.428], [10.166, 9.104, 19.248], [2.871, 2.567, 16.227], [4.933, 3.823, 23.278], [8.772, 9.069, 22.795], [2.311, 7.556, 20.421], [10.404, 3.805, 18.36], [0.798, 2.075, 22.99], [4.933, 7.321, 23.279], [7.501, 3.768, 20.92], [5.938, 3.775, 19.517], [9.458, 6.303, 18.794], [9.094, 1.65, 16.136], [3.66, 5.298, 15.977], [2.339, 10.486, 20.075], [4.412, 2.572, 19.083], [0.215, 8.097, 15.951], [2.325, 0.935, 15.737], [2.624, 3.788, 13.779], [7.182, 2.263, 18.856], [8.733, 1.826, 14.436], [1.352, 1.107, 14.409], [9.536, 6.77, 15.766], [4.823, 5.693, 13.459], [7.261, 7.264, 20.461], [9.89, 3.034, 13.709], [6.426, 5.269, 11.43], [4.334, 9.374, 13.314], [2.52, 4.074, 15.413], [6.425, 5.913, 15.829], [4.547, 7.794, 15.124], [0.925, 3.904, 19.74], [4.936, 6.207, 15.139], [1.17, 7.728, 17.356], [4.588, 0.409, 21.204], [1.466, 2.383, 12.248], [3.653, 0.069, 15.197], [1.128, 8.314, 14.387], [0.966, 4.559, 15.73]]}, "structure_after_r2SCAN": {"cell_angstrom": [10.5, 10.5, 30.0], "elements": "Si Si O O Si O O Si O Si Si Si O O O O Si Si O O O O Si O O O O O Si O Si O O O O O Si O Si O Si O O O O O O O O O Si O Si Si Si Si O Si O O O O O Si Si O O O O O O Si O Hf O Hf O O O O O O O O O Hf O Hf Hf O O O O O O Hf Hf O Hf Hf O O O O O O Hf Hf O Hf Hf Hf O O Hf O Hf O O Hf O Hf O O Hf Hf O Hf O O O O O O Hf O O O O Hf O Hf O O O O O V V O O V O O O O O O La V O O V V O O La O O O", "tags": "01100001000110100010110101011010010101101011100000010111000111101101010122212111112121121221121211112112222111212221222222221211222111221122111111111111111111111111111111", "positions_angstrom": [[4.136, 7.156, 6.386], [7.41, 10.119, 12.366], [7.666, 2.664, 11.104], [8.192, 3.64, 8.704], [0.783, 10.255, 6.038], [3.46, 0.611, 9.07], [5.888, 6.121, 8.605], [2.565, 7.477, 10.553], [10.328, 5.417, 7.983], [1.398, 2.364, 6.532], [1.23, 7.497, 5.957], [6.041, 7.154, 19.377], [8.303, 9.629, 11.06], [1.045, 3.868, 6.108], [5.181, 2.488, 10.194], [9.166, 0.664, 8.903], [3.33, 0.616, 7.463], [4.938, 7.411, 9.002], [2.414, 7.513, 12.189], [4.761, 0.127, 6.924], [5.53, 3.234, 12.621], [7.368, 2.456, 14.356], [5.347, 4.935, 7.583], [3.019, 0.286, 11.762], [4.253, 4.158, 8.492], [6.482, 9.037, 13.086], [7.31, 9.97, 7.139], [1.46, 6.491, 9.873], [9.179, 8.264, 10.966], [4.71, 5.647, 6.267], [8.701, 3.498, 10.217], [0.608, 2.029, 7.913], [0.932, 1.259, 5.403], [0.992, 0.583, 10.186], [3.703, 7.352, 7.945], [2.492, 2.873, 10.248], [5.804, 9.42, 7.207], [4.0, 4.711, 11.096], [7.961, 5.681, 11.883], [8.168, 1.87, 6.758], [10.507, 1.472, 9.284], [9.794, 10.191, 6.634], [6.25, 0.715, 11.917], [8.797, 4.272, 16.098], [2.307, 8.94, 9.949], [0.265, 6.257, 5.514], [1.03, 7.616, 7.587], [5.348, 8.243, 6.139], [2.071, 10.156, 7.056], [5.714, 8.797, 8.711], [7.937, 3.423, 7.131], [10.116, 2.681, 10.296], [8.584, 0.428, 7.381], [2.536, 0.0, 10.258], [3.913, 3.521, 9.957], [0.921, 7.493, 12.914], [6.418, 3.913, 6.954], [10.377, 4.962, 6.421], [2.784, 7.264, 5.529], [4.202, 7.312, 10.435], [10.503, 8.375, 11.898], [9.004, 4.925, 10.871], [1.944, 5.274, 19.073], [0.256, 6.779, 8.752], [5.191, 4.768, 12.177], [8.173, 7.23, 11.631], [2.973, 2.084, 6.833], [9.626, 7.707, 9.476], [0.846, 8.879, 5.187], [0.4, 6.006, 13.15], [8.918, 4.305, 6.176], [6.144, 2.259, 11.468], [3.808, 0.167, 24.556], [10.428, 7.165, 23.092], [6.294, 1.916, 22.792], [3.594, 5.496, 20.499], [6.292, 5.415, 22.799], [4.985, 7.107, 21.02], [5.151, 8.492, 19.064], [4.972, 3.731, 21.013], [1.72, 2.081, 19.333], [8.554, 0.305, 13.328], [1.042, 8.914, 22.8], [7.003, 7.234, 18.027], [1.04, 5.416, 22.806], [9.803, 4.855, 14.427], [5.253, 5.614, 19.152], [2.515, 1.916, 24.184], [3.916, 8.998, 20.488], [9.056, 3.664, 24.561], [9.017, 1.921, 22.597], [7.581, 10.314, 20.46], [10.339, 3.955, 20.769], [3.77, 1.922, 22.6], [10.122, 0.158, 20.974], [10.427, 3.665, 23.089], [0.786, 0.229, 18.988], [1.535, 0.136, 17.116], [8.732, 5.372, 20.408], [3.541, 1.866, 20.417], [6.292, 8.914, 22.797], [9.681, 1.438, 18.863], [10.132, 7.05, 20.955], [3.768, 8.913, 22.604], [3.806, 3.665, 24.559], [9.014, 5.414, 22.604], [2.514, 5.414, 24.189], [8.858, 8.842, 20.559], [9.853, 9.246, 16.266], [8.192, 6.047, 17.08], [2.514, 8.914, 24.187], [8.454, 1.547, 20.48], [9.056, 0.168, 24.551], [9.055, 7.165, 24.562], [7.763, 8.914, 24.185], [7.747, 4.585, 18.445], [10.431, 0.166, 23.084], [6.615, 3.664, 24.61], [3.765, 5.414, 22.602], [7.765, 1.916, 24.181], [3.805, 7.164, 24.557], [5.18, 0.166, 23.086], [6.617, 0.167, 24.61], [1.365, 3.664, 24.616], [0.85, 7.121, 19.116], [7.763, 5.414, 24.187], [2.52, 3.73, 20.829], [8.834, 2.78, 17.525], [1.368, 0.166, 24.61], [1.365, 7.167, 24.62], [6.615, 7.166, 24.613], [8.169, 5.264, 13.398], [10.316, 8.916, 19.108], [2.762, 2.493, 16.255], [5.177, 3.665, 23.085], [9.017, 8.911, 22.602], [2.528, 7.373, 20.279], [10.6, 3.643, 18.16], [1.043, 1.917, 22.797], [5.178, 7.163, 23.086], [7.683, 3.6, 20.772], [6.094, 3.608, 19.34], [9.644, 6.131, 18.654], [9.158, 1.505, 16.015], [3.844, 5.104, 15.93], [2.503, 10.353, 19.969], [4.559, 2.432, 18.871], [0.264, 8.021, 15.874], [2.306, 0.841, 15.734], [2.769, 3.637, 13.734], [7.326, 2.089, 18.715], [8.778, 1.753, 14.342], [1.324, 0.977, 14.402], [9.599, 6.698, 15.647], [4.866, 5.752, 13.411], [7.476, 7.104, 20.404], [9.964, 2.956, 13.62], [6.47, 5.34, 11.379], [4.287, 9.264, 13.372], [2.613, 3.975, 15.355], [6.547, 5.878, 15.748], [4.576, 7.716, 15.21], [1.11, 3.747, 19.537], [5.027, 6.146, 15.126], [1.285, 7.604, 17.208], [4.804, 0.267, 21.009], [1.507, 2.272, 12.262], [3.678, 0.028, 15.216], [1.156, 8.291, 14.312], [1.098, 4.616, 15.57]]}, "run_times": ["melt and quench of 2 cells with the learned potential PET-MAD, 64 runs (170 atoms): 3,049 to 9,246 s each on 4 vCPUs (AMD EPYC).", "r²SCAN relaxation, 128 runs (170 atoms): 120 to 1,245 s each on 16 vCPUs (AMD EPYC, Intel Xeon).", "HSE06 single point, 4 runs (170 atoms): 857 to 1,393 s each on 16 vCPUs (AMD EPYC, Intel Xeon)."]}